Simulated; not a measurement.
{"formula": "Sr2Ag4Sb3As", "space_group": "P-4m2", "property": "relaxed structure and formation energy", "method": {"name": "r²SCAN+rVV10", "program": "dft"}, "notes": ["A learned potential took the relaxation's first steps, and DFT finished it. No distortion of lower symmetry was looked for, except any that an order of spins or orbitals brings, so the crystal may be unstable against one.", "The values with spin–orbit coupling rest on a further run, with no atom moved. All the others leave it out.", "The hull is built from a list of measured and predicted phases of these elements, in the same method. Most of those were relaxed by a learned potential and then loosely by DFT, which in a few left the potential's cell as it was.", "In our tests the cohesive energies of 22 transition metals missed by 0.4 eV per atom on average, and a compound carries its elements' errors in proportion.", "The states at the Fermi level are averaged over about 0.1 eV.", "A label such as Ag1 counts that element's sites, in the structure's order.", "Our list of phases has no other structure of this formula, so none was compared."], "values": {"formation_energy_eV_per_atom": -0.484, "energy_above_hull_meV_per_atom": 54, "cohesive_energy_eV_per_atom": 3.29, "band_gap_eV": 0.0, "states_at_fermi_level_per_eV_per_atom": 0.3, "unenhanced_sommerfeld_coefficient_mJ_per_K2_per_mol_of_atoms": 0.71, "density_g_per_cm3": 7.02, "volume_Å3_per_atom": 24.76, "magnetic_order": "none", "formation_energy_with_spin_orbit_eV_per_atom": -0.484, "band_gap_with_spin_orbit_eV": 0.0, "states_at_fermi_level_with_spin_orbit_per_eV_per_atom": 0.3, "dimensions_of_bonding": 3, "is_polar": false, "nearest_neighbours_Å": {"Ag–Sb": 2.67, "Ag–As": 2.77, "Sr–Sb": 3.5}, "neighbours": {"Sr": "6 Sb (4 at 3.50 and 2 at 3.72 Å), 8 Ag (4 at 3.53 and 4 at 3.73 Å) and 2 As at 3.72 Å", "Ag1 and Ag2": "4 Sb at 2.82 Å, 4 Ag at 3.25 Å and 4 Sr at 3.73 Å", "Ag3": "3 Sb (1 at 2.67 and 2 at 2.77 Å), 2 As at 2.77 Å and 4 Sr at 3.53 Å", "Sb1": "4 Ag at 2.77 Å, 4 As at 3.25 Å and 4 Sr at 3.72 Å", "Sb2": "5 Ag (1 at 2.67 and 4 at 2.82 Å) and 4 Sr at 3.50 Å", "As": "4 Ag at 2.77 Å, 4 Sb at 3.25 Å and 4 Sr at 3.72 Å"}, "lowest_mixture_of_other_formulas": [{"formula": "SrAgAs", "space_group": "P6_3/mmc", "share_of_atoms": 0.3, "formation_energy_eV_per_atom": -0.923, "structure_is_from": "the Materials Project"}, {"formula": "SrAgSb", "space_group": "P6_3/mmc", "share_of_atoms": 0.3, "formation_energy_eV_per_atom": -0.87, "structure_is_by_analogy": true}, {"formula": "Ag", "share_of_atoms": 0.2}, {"formula": "Sb", "share_of_atoms": 0.2}], "energy_above_that_mixture_meV_per_atom": 54}, "structure": {"cell": {"a": 4.596, "c": 11.722}, "sites": [["Sr", "2g", 0, 0.5, 0.2507], ["Ag", "1a", 0, 0, 0], ["Ag", "1b", 0.5, 0.5, 0], ["Ag", "2g", 0, 0.5, 0.6321], ["Sb", "1c", 0.5, 0.5, 0.5], ["Sb", "2g", 0, 0.5, 0.8603], ["As", "1d", 0, 0, 0.5]], "relaxed_in": "r²SCAN+rVV10", "before_relaxation": {"source": "a calculated one from the Alexandria database", "space_group": "P-4m2", "cell": {"a": 4.642, "c": 11.937}, "sites": [["Sr", "2g", 0, 0.5, 0.2494], ["Ag", "1a", 0, 0, 0], ["Ag", "1b", 0.5, 0.5, 0], ["Ag", "2g", 0, 0.5, 0.6334], ["Sb", "1c", 0.5, 0.5, 0.5], ["Sb", "2g", 0, 0.5, 0.8605], ["As", "1d", 0, 0, 0.5]]}}, "notes_on_the_results": {"notes": ["Through its 4 As, Sb1 shares edges with 4 Sb, and corners with 4 Sb (Sb–As–Sb 180°). That count leaves out Sr and Ag.", "The formation energy is relative to fcc Sr (ferromagnetic in r²SCAN+rVV10, unlike the real metal; the moments lower that metal by about 8 meV per Sr atom), fcc Ag, rhombohedral Sb and grey As.", "No lower state came from starting with parallel spins."], "on_the_method": {"known_error": "On compounds with a large volume per atom in our tests, it missed measured formation enthalpies by 0.06 eV per atom and volumes by 1.7% on average. Its competing phases and elements may have used any of our builds. Put on one zero, their energies agreed within 0.13 meV per atom in nine of ten, but about one magnetic run in fifty ended in another state."}}, "run_times": {"relaxation_and_ground_state": ["The learned potential PET-MAD, first guess at the structure, which DFT may not use (10 atoms): 8 s on 4 vCPUs (AMD EPYC).", "r²SCAN+rVV10 single point, 5 runs (10 atoms): from 16 s (128 k-points, light settings) to 36 s (384 k-points) on 4 vCPUs (AMD EPYC), summing to 1.9 min.", "r²SCAN+rVV10 relaxation (10 atoms, 144 k-points, 5 steps): 14 s on 16 vCPUs (AMD EPYC).", "r²SCAN+rVV10 single point with band energies (10 atoms, 196 k-points, bands at 101 k-points): 16 s on 16 vCPUs (AMD EPYC).", "r²SCAN+rVV10 single point with density of states (10 atoms, 147 k-points, 1,176-point k-mesh for the density of states): 20 s on 16 vCPUs (AMD EPYC).", "r²SCAN+rVV10+SOC single point with density of states (10 atoms, 147 k-points, 1,176-point k-mesh for the density of states): 58 s on 16 vCPUs (AMD EPYC).", "Together these used 37 vCPU-minutes."]}}